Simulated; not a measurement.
{"formula": "Rb4Mg3H10", "space_group": "Cmce", "property": "point defect", "of": {"defect": "K on Rb's site", "site": ["Rb", "8f", 0, 0.04, 0.3611]}, "method": {"name": "HSE06 supercell at one k-point, with the atoms held where r²SCAN left them after a search in PBEsol, and corrected for its size", "program": "VASP 6.6.1, with our DFT code for the band gap and the permittivities, and pydefect 0.10.1 for the correction"}, "notes": ["An electron that might trap itself beside it wasn't sought. This K has no valence electron left to give once the defect's charge is 0, so at +2 the further holes are on the host's atoms. Only the nearest neighbours are listed, so longer bonds may be left out.", "The remaining notes are on the crystal's structure and ground state.", "The gap in r²SCAN is typically 20 to 30% too narrow, by our tests."], "caution": "Some of these results are doubtful; see the notes after them.", "structure": {"cell": {"a": 6.004, "b": 14.091, "c": 13.393}, "sites": [["Rb", "8f", 0, 0.04, 0.3611], ["Rb", "8f", 0, 0.243, 0.1042], ["Mg", "4a", 0, 0, 0], ["Mg", "8f", 0, 0.1239, 0.844], ["H", "8e", 0.25, 0.3856, 0.25], ["H", "8f", 0, 0.0252, 0.1447], ["H", "8f", 0, 0.2426, 0.3554], ["H", "16g", 0.2135, 0.0988, 0.9616]], "relaxed_in": "r²SCAN", "starting_structure": "a calculated one from the Materials Project"}, "values": {"host_band_gap_eV": 4.46, "stable_charges": [2, 0], "transition_levels": [{"charges": "+2/0", "above_valence_band_eV": 1.51, "below_conduction_band_eV": 2.95}]}, "ground_state": {"method": "r²SCAN", "program": "our DFT code", "energy_above_hull_meV_per_atom": 0, "magnetic_order": "none"}, "notes_on_the_results": {"notes": ["Charges from +2 to −2 were calculated, in a supercell of 102 atoms whose images lie 11.4 Å apart. There, at one mean-value k-point, away from Γ, VASP relaxed 18 defect structures with PBEsol, and then, with r²SCAN, the best at each charge that the defect held. A relaxation stops, often at its first step in the second functional, once it is predicted to gain under 4 meV more in the first or 8 meV in the second, and that gain is counted. One that runs out of steps may have up to 50 meV left. The size correction (after Kumagai and Oba) uses a static permittivity of 6.8 to 10.8 by axis. Of two sites it is on the one that is lowest at a charge of 0, by 0.06 eV in PBEsol. Its other charges were started only there, and on another site its levels may differ.", "VASP then ran HSE06 on four of the defect's structures and on the perfect cell, with the atoms held. Those are the states that were stable in r²SCAN or might become so, and the hybrid hasn't tested any other charge. The valence-band top is the perfect cell's highest level, moved by r²SCAN's step from its k-point to the true top, and the gap of 4.5 eV is HSE06's by our DFT code.", "As the Fermi level rises through the gap, the defect's charge goes from +2 to 0. (+2/0) lies 1.51 eV above the valence-band top and 2.95 eV below the conduction-band bottom. It takes more than one electron at once (negative U), and there the charge +1 lies 1.06 eV higher. No negative state was found to be stable in the gap.", "Counting from the valence-band top, the study from r²SCAN's energies, in the same gap, has (+2/0) at 1.43 eV.", "At a charge of 0, it has 10 H at 2.86 to 3.04 Å, where Rb had 10 H at 2.86 to 3.05 Å. At a charge of +2, it has 11 H at 2.68 to 3.12 Å, where Rb had 10 H at 2.86 to 3.05 Å, and lies 0.4 Å off the site, and 2 H atoms have moved 2.5 to 2.8 Å off their sites, and two H have formed a bond of 0.76 Å.", "HSE06 often makes so wide a gap too narrow, by a few tenths of an eV or, in the widest, by over 2 eV, so levels may lie further from one edge or both than is given, and one just inside the true gap may be missed."], "on_the_method": {"known_error": "This sort of defect wasn't checked systematically, but donors' levels deeper than 0.1 eV were 0.3 eV from measured ones on average, and anion vacancies' 0.5 eV."}}, "run_times": {"this_property": ["Our DFT code, r²SCAN single point (34 atoms, 16 k-points): 17 s on 4 vCPUs (Intel Xeon).", "Our DFT code, HSE06 single point with band energies (34 atoms, 12 k-points, bands at 4 k-points): 3.0 min on 16 vCPUs (Intel Xeon).", "Our DFT code, r²SCAN single point with band energies (34 atoms, 40 k-points, bands at 4 k-points): 16 s on 16 vCPUs (Intel Xeon).", "Our DFT code, r²SCAN DFPT Γ-point phonons, permittivity and Born charges with their ground state (34 atoms, 16 k-points, further k-points of its own for the field's response): 1.7 min on 16 vCPUs (Intel Xeon).", "pydefect, finite-size charge corrections, 35 runs: 2 to 7 s each on 4 vCPUs, summing to 2.0 min.", "Its runs, timed or not, include those on the perfect crystal, and the semilocal search for the defect's structures."]}}